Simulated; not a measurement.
{"formula": "MnRh4Zn3", "space_group": "Pmmm", "property": "optical response and colour of a metal", "method": {"name": "r²SCAN", "program": "dft", "known_error": "In our tests on 21 metals, its reflectance near 633 nm missed the measured one by 4 percentage points in the median, but by 19 to 28 in copper, TiN and AuAl₂, and in an earlier test by 38 in VN."}, "notes": ["The spectrum is that of independent particles, without local fields or spin–orbit coupling. The free electrons' damping isn't calculated, but taken as 0.1 eV. The transitions between bands are smeared by 0.1 eV, and their lifetimes, which would smooth peaks and dips, are left out.", "A reflectance is a flat surface's at normal incidence, and the colour is that of its mirror reflection in daylight. They and ε are means over polarisations. The film is free-standing and has that mean ε, and the sunlight is AM1.5G. The sphere is far smaller than the wavelength, and a value for a range is a mean over photon energy.", "These are the figures of the magnetic order that is given, and can change much with that order. The plasma energy and colour can be far off if the moments are false.", "The lowest plasmon is taken as the first energy at which ε₁ rises through zero with an ε₂ under 2, or under 5 if that zero is sharp. The strongest peak of energy loss can lie far higher. Over 8 eV ε₁ often grazes zero, so the plasmon can be many eV wide, and another zero could have counted. Its energy hasn't been tested against measurement.", "The remaining notes are on the crystal's structure and ground state.", "r²SCAN can give a metal moments that are too large, or that the real one lacks, and can choose the wrong order."], "values": {"unscreened_plasma_energy_of_free_electrons_eV": 4.93, "least_unscreened_plasma_energy_over_polarisations_eV": 4.06, "polarisation_of_plasmon_and_onset": "along a", "lowest_plasmon_eV": 18.76, "interband_onset_eV": null, "reflectance_percent": {"450 nm": 53, "550 nm": 51, "633 nm": 53, "650 nm": 53}, "permittivity_at_633_nm": {"ε1": -1.6, "ε2": 17}, "interband_ε2": {"0.5 eV": 122, "0.75 eV": 53, "1 eV": 29, "1.25 eV": 18, "1.5 eV": 15, "2 eV": 17, "3 eV": 14, "5 eV": 6.4}, "plasmonic_quality_−ε1/ε2_at_633_nm": 0.1, "colour_CIELAB": {"L*": 77, "a*": 1, "b*": -1, "C*": 2}, "sunlight_absorbed_by_an_opaque_piece_percent": 37, "daylight_through_a_10_nm_film_percent": 26, "width_of_hyperbolic_range_eV": 0.0, "absorption_of_a_small_sphere_in_water_um2_per_um3": {"400 to 700 nm": 16, "700 to 1350 nm": 6.2}, "mean_interband_ε2_from_800_to_2500_nm": 40}, "structure": {"cell": {"a": 3.019, "b": 4.215, "c": 8.422}, "sites": [["Mn", "1a", 0, 0, 0], ["Rh", "1f", 0.5, 0.5, 0], ["Rh", "1h", 0.5, 0.5, 0.5], ["Rh", "2s", 0.5, 0, 0.2482], ["Zn", "1c", 0, 0, 0.5], ["Zn", "2r", 0, 0.5, 0.2504]], "relaxed_in": "r²SCAN", "starting_structure": "a calculated one from the Alexandria database"}, "ground_state": {"method": "r²SCAN", "program": "dft", "energy_above_hull_meV_per_atom": 7, "magnetic_order": "ferromagnetic"}, "notes_on_the_results": {"notes": ["The free electrons' plasma energy is 4.93 eV (5.7 along a, 4.9 along b and 4.1 along c). The plasmon is given for light polarised along a, where the crystal conducts best. That polarisation's ε₁ first rises through zero at 2.08 eV, but with an ε₂ of 15 that is too damped to count as a plasmon. The lowest zero that is sharp, or has little loss, is the plasmon at 18.76 eV.", "For light polarised along a, the ε₂ of the transitions between bands is already over 1 at 0.3 eV, the lowest energy that is looked at, so no onset is given. A clear window, in which it stays under 1 just above the plasmon, is looked for only where the plasmon lies under 5 eV.", "At 633 nm, depending on the polarisation, it reflects 51% along a, 54% along b and 55% along c, a contrast of 4 points.", "The absorption of a small sphere of it in water has no strong, clear peak between 0.5 and 5 eV, but rises to 72 μm² per μm³ by 5 eV. The sphere's plasmon needs ε₁ near −3.5 and a small ε₂.", "From 2.09 eV to 2.61 eV, ε₁ is negative for one polarisation and positive for another, and that is the widest of several such stretches. But to count as hyperbolic it has to be larger in size than ε₂ in both, and no such range is 0.05 eV wide. Within that stretch it comes nearest at 2.44 eV, where ε is 1.9 + 17i along a, −1.8 + 17i along b and −1.9 + 17i along c."]}, "run_times": {"this_property": ["r²SCAN single point with independent-particle optics (8 atoms, 768 k-points, 123 bands, k·p interpolation between the k-points, spin-polarised): 85 s on 16 vCPUs (AMD EPYC)."]}}